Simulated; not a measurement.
{"material": "monolayer h-BN on Cu(100)", "family": "monolayer boron nitride on conductors", "design": {"channel": "h-BN", "contact": "Cu", "face": "(100)"}, "system": "monolayer h-BN on Cu(100)", "channel": "h-BN", "contact": "Cu", "contact_structure": "fcc", "contact_face": "(100)", "method": "One unstrained sheet on a slab of the contact, relaxed in r²SCAN+rVV10 by our DFT code, with 0.1 eV of Gaussian smearing, from a structure that the learned potential PET-MAD had chosen and relaxed. The free sheet's HSE06 band edges, with spin–orbit shifts from r²SCAN in VASP, are placed by the electrostatic potential at the sheet's innermost atoms. The values are the cells' weighted mean.", "check_against_measurements": {"summary": "Against published spectra on nine clean conductors (graphite, and faces of Cu, Ni, Pt, Ir, Rh and Ru, such as those of Fernandez et al.), the hole barriers were all too low, by 0.49 eV on average. The change from one contact to another was 0.40 eV off (root mean square), against 0.93 for predicting no change, or 0.39 against 0.52 without Ni. Rh counts at the upper of its two bands, and Ru at an upper band that was read by eye from a figure of Brugger et al. (2008). With the value that they state, the change is 1.14 eV off, against 1.44. A tenth measured contact gave no result. The other properties, the metallic compounds and the layered conductors but graphite weren't compared. These figures are from single relaxations, with no second start close to the contact.", "properties": {"hole barrier": {"bar": "missed, with an error in a change of 1.14 eV if Ru counts at its source's own value, against a bar of 0.40 and 1.44 for predicting no change, though the least resolved change rests on the 0.40 eV that its upper band gives", "least_change_taken_as_resolved": "0.4 eV"}}}, "known_limit": "A grown sheet's large moiré, with its tightly and loosely bound regions, isn't represented. Free h-BN's calculated conduction edge lies at Γ and near the vacuum level, so it is probably a diffuse state outside the sheet, which a contact would move. It was shifted rigidly all the same. The barrier to the sheet's own band at K is about 0.5 eV higher.", "limits": "This is an ideal, clean and static contact to an undoped sheet, unlike a metal that is evaporated straight onto one. The free sheet's edges are moved rigidly, which leaves out the contact's screening of the gap and the mixing of their states. Barriers read from transistors can be far lower. Only pure Fe, Co and Ni have spin, and no charge density wave is looked for, though a contact's free top layer can relax into one. The sheet can shift one thin slab's work function by up to about 0.3 eV.", "definitions": "The electron barrier is the sheet's conduction edge less the Fermi level, and the hole barrier the Fermi level less its valence edge. The spacing is between the two facing planes of atoms. The work of separation parts the two without letting either relax.", "free_sheet": {"structure": "honeycomb", "lattice_A": [2.499, 2.499], "ionisation_energy_eV": 6.576, "electron_affinity_eV": 0.955}, "values": {"electron_barrier_eV": 2.675, "hole_barrier_eV": 2.945, "work_function_of_slab_underside_eV": 4.595, "vacuum_level_change_on_adding_sheet_eV": -0.847, "rigid_work_of_separation_J_per_m2": 0.413, "spacing_between_outer_planes_A": 3.184}, "cells": [{"contact_thickness": "5 planes", "contact_strains": [0.0116, -0.0266], "area_A2": 81.15, "weight": 0.5, "values": {"electron_barrier_eV": 2.648, "hole_barrier_eV": 2.973, "work_function_of_slab_underside_eV": 4.58, "vacuum_level_change_on_adding_sheet_eV": -0.858, "rigid_work_of_separation_J_per_m2": 0.416, "spacing_between_outer_planes_A": 3.175}, "largest_force_eV_per_A": 0.003, "structure_from_learned_potential": {"cell_A": [[-2.499, 8.658, 0.0], [-8.748, -2.165, 0.0], [0.0, 0.0, 24.265]], "symbols": ["B", "N", "B", "N", "B", "N", "B", "N", "B", "N", "B", "N", "B", "N", "B", "N", "B", "N", "B", "N", "B", "N", "B", "N", "B", "N", "B", "N", "B", "N", "Cu", "Cu", "Cu", "Cu", "Cu", "Cu", "Cu", "Cu", "Cu", "Cu", "Cu", "Cu", "Cu", "Cu", "Cu", "Cu", "Cu", "Cu", "Cu", "Cu", "Cu", "Cu", "Cu", "Cu", "Cu", "Cu", "Cu", "Cu", "Cu", "Cu", "Cu", "Cu", "Cu", "Cu", "Cu", "Cu", "Cu", "Cu", "Cu", "Cu", "Cu", "Cu", "Cu", "Cu", "Cu", "Cu", "Cu", "Cu", "Cu", "Cu", "Cu", "Cu", "Cu", "Cu", "Cu", "Cu", "Cu", "Cu", "Cu", "Cu", "Cu", "Cu", "Cu", "Cu", "Cu"], "positions_A": [[-7.73, 0.451, 17.2], [-7.729, 1.896, 17.182], [-8.98, 2.617, 17.179], [-8.981, 4.059, 17.203], [-10.231, 4.782, 17.206], [-10.231, 6.223, 17.234], [-5.23, 0.45, 17.215], [-5.229, 1.894, 17.178], [-6.479, 2.617, 17.166], [-6.48, 4.061, 17.184], [-7.731, 4.782, 17.207], [-7.732, 6.223, 17.254], [-8.981, 6.944, 17.232], [-8.98, 8.388, 17.222], [-2.733, 0.45, 17.246], [-2.731, 1.894, 17.224], [-3.979, 2.615, 17.177], [-3.981, 4.06, 17.162], [-5.231, 4.783, 17.185], [-5.232, 6.224, 17.24], [-6.482, 6.945, 17.25], [-6.482, 8.388, 17.265], [-0.234, 0.451, 17.235], [-0.232, 1.895, 17.231], [-1.482, 2.615, 17.204], [-1.482, 4.059, 17.182], [-2.731, 4.782, 17.17], [-2.733, 6.224, 17.199], [-3.983, 6.947, 17.228], [-3.982, 8.388, 17.263], [-5.577, -0.664, 14.155], [-7.984, 0.165, 14.16], [0.002, 0.0, 14.16], [-2.406, 0.837, 14.16], [-4.812, 1.668, 14.172], [-7.213, 2.493, 14.162], [-9.606, 3.337, 14.153], [-1.634, 3.171, 14.16], [-4.036, 3.999, 14.177], [-6.439, 4.824, 14.161], [-8.838, 5.666, 14.148], [-3.261, 6.328, 14.169], [-5.67, 7.158, 14.157], [-7.258, 6.41, 12.4], [-7.162, -1.415, 12.4], [-10.43, 4.912, 12.4], [-4.086, 7.909, 12.4], [-3.99, 0.083, 12.4], [-6.393, 0.916, 12.4], [-8.796, 1.748, 12.4], [-0.817, 1.582, 12.4], [-3.22, 2.414, 12.4], [-5.624, 3.247, 12.4], [-8.027, 4.079, 12.4], [-2.451, 4.745, 12.4], [-4.855, 5.578, 12.4], [-6.441, 4.829, 10.578], [-8.844, 5.661, 10.578], [-9.613, 3.33, 10.578], [-3.268, 6.327, 10.578], [-5.672, 7.16, 10.578], [-5.576, -0.666, 10.578], [-7.979, 0.166, 10.578], [-11.247, 6.494, 10.578], [-2.403, 0.832, 10.578], [-4.807, 1.665, 10.578], [-7.21, 2.498, 10.578], [-1.634, 3.164, 10.578], [-4.037, 3.996, 10.578], [-5.624, 3.247, 8.756], [-8.027, 4.079, 8.756], [-8.796, 1.748, 8.756], [-2.451, 4.745, 8.756], [-4.855, 5.578, 8.756], [-7.258, 6.41, 8.756], [-7.162, -1.415, 8.756], [-10.43, 4.912, 8.756], [-4.086, 7.909, 8.756], [-3.99, 0.083, 8.756], [-6.393, 0.916, 8.756], [-0.817, 1.582, 8.756], [-3.22, 2.414, 8.756], [-4.807, 1.665, 7.0], [-7.21, 2.498, 7.0], [-7.979, 0.166, 7.0], [-1.634, 3.164, 7.0], [-4.037, 3.996, 7.0], [-6.441, 4.829, 7.0], [-8.844, 5.661, 7.0], [-9.613, 3.33, 7.0], [-3.268, 6.327, 7.0], [-5.672, 7.16, 7.0], [-5.576, -0.666, 7.0], [0.0, 0.0, 7.0], [-2.403, 0.832, 7.0]]}, "structure_after_dft": {"cell_A": [[-2.499, 8.658, 0.0], [-8.748, -2.165, 0.0], [0.0, 0.0, 24.265]], "symbols": ["B", "N", "B", "N", "B", "N", "B", "N", "B", "N", "B", "N", "B", "N", "B", "N", "B", "N", "B", "N", "B", "N", "B", "N", "B", "N", "B", "N", "B", "N", "Cu", "Cu", "Cu", "Cu", "Cu", "Cu", "Cu", "Cu", "Cu", "Cu", "Cu", "Cu", "Cu", "Cu", "Cu", "Cu", "Cu", "Cu", "Cu", "Cu", "Cu", "Cu", "Cu", "Cu", "Cu", "Cu", "Cu", "Cu", "Cu", "Cu", "Cu", "Cu", "Cu", "Cu", "Cu", "Cu", "Cu", "Cu", "Cu", "Cu", "Cu", "Cu", "Cu", "Cu", "Cu", "Cu", "Cu", "Cu", "Cu", "Cu", "Cu", "Cu", "Cu", "Cu", "Cu", "Cu", "Cu", "Cu", "Cu", "Cu", "Cu", "Cu", "Cu", "Cu", "Cu"], "positions_A": [[-7.726, 0.454, 17.28], [-7.726, 1.898, 17.264], [-8.977, 2.618, 17.257], [-8.979, 4.061, 17.277], [-10.228, 4.784, 17.279], [-10.228, 6.226, 17.31], [-5.227, 0.452, 17.288], [-5.226, 1.896, 17.257], [-6.476, 2.619, 17.247], [-6.478, 4.063, 17.258], [-7.729, 4.784, 17.277], [-7.729, 6.225, 17.316], [-8.978, 6.947, 17.305], [-8.976, 8.39, 17.303], [-2.729, 0.453, 17.309], [-2.728, 1.896, 17.292], [-3.976, 2.617, 17.249], [-3.978, 4.061, 17.234], [-5.229, 4.785, 17.252], [-5.229, 6.227, 17.296], [-6.479, 6.948, 17.309], [-6.478, 8.39, 17.326], [-0.229, 0.454, 17.306], [-0.227, 1.898, 17.305], [-1.478, 2.617, 17.277], [-1.479, 4.061, 17.261], [-2.728, 4.783, 17.244], [-2.73, 6.226, 17.268], [-3.98, 6.949, 17.289], [-3.978, 8.391, 17.325], [-5.577, -0.663, 14.107], [-7.982, 0.162, 14.104], [0.001, -0.002, 14.105], [-2.403, 0.835, 14.106], [-4.81, 1.668, 14.113], [-7.215, 2.49, 14.106], [-9.609, 3.335, 14.103], [-1.632, 3.169, 14.105], [-4.036, 3.998, 14.115], [-6.442, 4.822, 14.108], [-8.841, 5.665, 14.103], [-3.264, 6.328, 14.11], [-5.671, 7.157, 14.107], [-7.258, 6.41, 12.358], [-7.162, -1.415, 12.358], [-10.43, 4.912, 12.358], [-4.086, 7.909, 12.358], [-3.99, 0.083, 12.358], [-6.393, 0.916, 12.358], [-8.796, 1.748, 12.358], [-0.817, 1.582, 12.358], [-3.22, 2.414, 12.358], [-5.624, 3.247, 12.358], [-8.027, 4.079, 12.358], [-2.451, 4.745, 12.358], [-4.855, 5.578, 12.358], [-6.441, 4.829, 10.544], [-8.844, 5.661, 10.544], [-9.613, 3.33, 10.544], [-3.268, 6.327, 10.544], [-5.672, 7.16, 10.544], [-5.576, -0.666, 10.544], [-7.979, 0.166, 10.544], [-11.247, 6.494, 10.544], [-2.403, 0.832, 10.544], [-4.807, 1.665, 10.544], [-7.21, 2.498, 10.544], [-1.634, 3.164, 10.544], [-4.037, 3.996, 10.544], [-5.624, 3.247, 8.731], [-8.027, 4.079, 8.731], [-8.796, 1.748, 8.731], [-2.451, 4.745, 8.731], [-4.855, 5.578, 8.731], [-7.258, 6.41, 8.731], [-7.162, -1.415, 8.731], [-10.43, 4.912, 8.731], [-4.086, 7.909, 8.731], [-3.99, 0.083, 8.731], [-6.393, 0.916, 8.731], [-0.817, 1.582, 8.731], [-3.22, 2.414, 8.731], [-4.807, 1.665, 6.981], [-7.21, 2.498, 6.981], [-7.979, 0.166, 6.981], [-1.634, 3.164, 6.981], [-4.037, 3.996, 6.981], [-6.441, 4.829, 6.981], [-8.844, 5.661, 6.981], [-9.613, 3.33, 6.981], [-3.268, 6.327, 6.981], [-5.672, 7.16, 6.981], [-5.576, -0.666, 6.981], [0.0, 0.0, 6.981], [-2.403, 0.832, 6.981]]}}, {"contact_thickness": "6 planes", "contact_strains": [0.0116, -0.0266], "area_A2": 81.15, "weight": 0.5, "values": {"electron_barrier_eV": 2.703, "hole_barrier_eV": 2.918, "work_function_of_slab_underside_eV": 4.609, "vacuum_level_change_on_adding_sheet_eV": -0.837, "rigid_work_of_separation_J_per_m2": 0.411, "spacing_between_outer_planes_A": 3.192}, "largest_force_eV_per_A": 0.005, "structure_from_learned_potential": {"cell_A": [[-2.499, 8.658, 0.0], [-8.748, -2.165, 0.0], [0.0, 0.0, 26.072]], "symbols": ["B", "N", "B", "N", "B", "N", "B", "N", "B", "N", "B", "N", "B", "N", "B", "N", "B", "N", "B", "N", "B", "N", "B", "N", "B", "N", "B", "N", "B", "N", "Cu", "Cu", "Cu", "Cu", "Cu", "Cu", "Cu", "Cu", "Cu", "Cu", "Cu", "Cu", "Cu", "Cu", "Cu", "Cu", "Cu", "Cu", "Cu", "Cu", "Cu", "Cu", "Cu", "Cu", "Cu", "Cu", "Cu", "Cu", "Cu", "Cu", "Cu", "Cu", "Cu", "Cu", "Cu", "Cu", "Cu", "Cu", "Cu", "Cu", "Cu", "Cu", "Cu", "Cu", "Cu", "Cu", "Cu", "Cu", "Cu", "Cu", "Cu", "Cu", "Cu", "Cu", "Cu", "Cu", "Cu", "Cu", "Cu", "Cu", "Cu", "Cu", "Cu", "Cu", "Cu", "Cu", "Cu", "Cu", "Cu", "Cu", "Cu", "Cu", "Cu", "Cu", "Cu", "Cu", "Cu", "Cu"], "positions_A": [[-14.4, 6.277, 19.037], [-14.399, 7.72, 19.018], [-15.649, 8.442, 18.997], [-15.648, 9.887, 18.987], [-16.899, 10.608, 18.997], [-16.9, 12.05, 19.032], [-11.902, 6.278, 19.062], [-11.901, 7.721, 19.068], [-13.148, 8.441, 19.013], [-13.148, 9.885, 18.977], [-14.399, 10.608, 18.975], [-14.4, 12.052, 19.006], [-15.651, 12.773, 19.032], [-15.651, 14.214, 19.072], [-9.403, 6.278, 19.038], [-9.402, 7.721, 19.063], [-10.651, 8.441, 19.047], [-10.65, 9.885, 19.024], [-11.898, 10.607, 18.98], [-11.9, 12.051, 18.975], [-13.151, 12.774, 19.002], [-13.151, 14.215, 19.056], [-6.903, 6.278, 19.023], [-6.902, 7.721, 19.039], [-8.152, 8.442, 19.033], [-8.15, 9.886, 19.025], [-9.4, 10.607, 19.006], [-9.401, 12.051, 18.997], [-10.651, 12.773, 18.986], [-10.652, 14.215, 19.018], [-5.575, -0.669, 15.972], [-7.98, 0.172, 15.973], [0.0, -0.0, 15.971], [-2.404, 0.836, 15.971], [-4.811, 1.66, 15.973], [-7.206, 2.505, 15.971], [-9.608, 3.334, 15.988], [-1.638, 3.169, 15.987], [-4.041, 3.99, 15.977], [-6.434, 4.836, 15.962], [-8.839, 5.662, 15.977], [-3.267, 6.322, 15.974], [-5.668, 7.165, 15.962], [-7.258, 6.41, 14.212], [-7.162, -1.415, 14.212], [-10.43, 4.912, 14.212], [-4.086, 7.909, 14.212], [-3.99, 0.083, 14.212], [-6.393, 0.916, 14.212], [-8.796, 1.748, 14.212], [-0.817, 1.582, 14.212], [-3.22, 2.414, 14.212], [-5.624, 3.247, 14.212], [-8.027, 4.079, 14.212], [-2.451, 4.745, 14.212], [-4.855, 5.578, 14.212], [-6.441, 4.829, 12.391], [-8.844, 5.661, 12.391], [-9.613, 3.33, 12.391], [-3.268, 6.327, 12.391], [-5.672, 7.16, 12.391], [-5.576, -0.666, 12.391], [-7.979, 0.166, 12.391], [-11.247, 6.494, 12.391], [-2.403, 0.832, 12.391], [-4.807, 1.665, 12.391], [-7.21, 2.498, 12.391], [-1.634, 3.164, 12.391], [-4.037, 3.996, 12.391], [-5.624, 3.247, 10.579], [-8.027, 4.079, 10.579], [-8.796, 1.748, 10.579], [-2.451, 4.745, 10.579], [-4.855, 5.578, 10.579], [-7.258, 6.41, 10.579], [-7.162, -1.415, 10.579], [-10.43, 4.912, 10.579], [-4.086, 7.909, 10.579], [-3.99, 0.083, 10.579], [-6.393, 0.916, 10.579], [-0.817, 1.582, 10.579], [-3.22, 2.414, 10.579], [-4.807, 1.665, 8.758], [-7.21, 2.498, 8.758], [-7.979, 0.166, 8.758], [-1.634, 3.164, 8.758], [-4.037, 3.996, 8.758], [-6.441, 4.829, 8.758], [-8.844, 5.661, 8.758], [-9.613, 3.33, 8.758], [-3.268, 6.327, 8.758], [-5.672, 7.16, 8.758], [-5.576, -0.666, 8.758], [0.0, 0.0, 8.758], [-2.403, 0.832, 8.758], [-3.99, 0.083, 7.0], [-6.393, 0.916, 7.0], [-7.162, -1.415, 7.0], [-0.817, 1.582, 7.0], [-3.22, 2.414, 7.0], [-5.624, 3.247, 7.0], [-8.027, 4.079, 7.0], [-8.796, 1.748, 7.0], [-2.451, 4.745, 7.0], [-4.855, 5.578, 7.0], [-7.258, 6.41, 7.0], [-10.43, 4.912, 7.0], [-4.086, 7.909, 7.0]]}, "structure_after_dft": {"cell_A": [[-2.499, 8.658, 0.0], [-8.748, -2.165, 0.0], [0.0, 0.0, 26.072]], "symbols": ["B", "N", "B", "N", "B", "N", "B", "N", "B", "N", "B", "N", "B", "N", "B", "N", "B", "N", "B", "N", "B", "N", "B", "N", "B", "N", "B", "N", "B", "N", "Cu", "Cu", "Cu", "Cu", "Cu", "Cu", "Cu", "Cu", "Cu", "Cu", "Cu", "Cu", "Cu", "Cu", "Cu", "Cu", "Cu", "Cu", "Cu", "Cu", "Cu", "Cu", "Cu", "Cu", "Cu", "Cu", "Cu", "Cu", "Cu", "Cu", "Cu", "Cu", "Cu", "Cu", "Cu", "Cu", "Cu", "Cu", "Cu", "Cu", "Cu", "Cu", "Cu", "Cu", "Cu", "Cu", "Cu", "Cu", "Cu", "Cu", "Cu", "Cu", "Cu", "Cu", "Cu", "Cu", "Cu", "Cu", "Cu", "Cu", "Cu", "Cu", "Cu", "Cu", "Cu", "Cu", "Cu", "Cu", "Cu", "Cu", "Cu", "Cu", "Cu", "Cu", "Cu", "Cu", "Cu", "Cu"], "positions_A": [[-14.397, 6.28, 19.135], [-14.395, 7.723, 19.122], [-15.645, 8.445, 19.099], [-15.645, 9.889, 19.087], [-16.896, 10.61, 19.09], [-16.898, 12.052, 19.119], [-11.898, 6.28, 19.143], [-11.897, 7.723, 19.149], [-13.145, 8.444, 19.108], [-13.146, 9.888, 19.079], [-14.396, 10.611, 19.074], [-14.397, 12.054, 19.096], [-15.648, 12.775, 19.117], [-15.647, 14.217, 19.154], [-9.399, 6.282, 19.128], [-9.397, 7.724, 19.152], [-10.647, 8.444, 19.132], [-10.646, 9.888, 19.112], [-11.896, 10.609, 19.077], [-11.898, 12.053, 19.073], [-13.148, 12.776, 19.092], [-13.148, 14.218, 19.136], [-6.9, 6.281, 19.121], [-6.899, 7.723, 19.144], [-8.148, 8.445, 19.132], [-8.146, 9.889, 19.122], [-9.396, 10.609, 19.099], [-9.398, 12.052, 19.093], [-10.648, 12.775, 19.084], [-10.649, 14.217, 19.114], [-5.576, -0.668, 15.918], [-7.979, 0.17, 15.919], [0.001, -0.002, 15.92], [-2.405, 0.835, 15.922], [-4.811, 1.66, 15.918], [-7.208, 2.502, 15.918], [-9.61, 3.332, 15.927], [-1.637, 3.167, 15.927], [-4.042, 3.989, 15.921], [-6.438, 4.832, 15.916], [-8.84, 5.662, 15.921], [-3.269, 6.321, 15.922], [-5.67, 7.162, 15.917], [-7.258, 6.41, 14.167], [-7.162, -1.415, 14.167], [-10.43, 4.912, 14.167], [-4.086, 7.909, 14.167], [-3.99, 0.083, 14.167], [-6.393, 0.916, 14.167], [-8.796, 1.748, 14.167], [-0.817, 1.582, 14.167], [-3.22, 2.414, 14.167], [-5.624, 3.247, 14.167], [-8.027, 4.079, 14.167], [-2.451, 4.745, 14.167], [-4.855, 5.578, 14.167], [-6.441, 4.829, 12.356], [-8.844, 5.661, 12.356], [-9.613, 3.33, 12.356], [-3.268, 6.327, 12.356], [-5.672, 7.16, 12.356], [-5.576, -0.666, 12.356], [-7.979, 0.166, 12.356], [-11.247, 6.494, 12.356], [-2.403, 0.832, 12.356], [-4.807, 1.665, 12.356], [-7.21, 2.498, 12.356], [-1.634, 3.164, 12.356], [-4.037, 3.996, 12.356], [-5.624, 3.247, 10.54], [-8.027, 4.079, 10.54], [-8.796, 1.748, 10.54], [-2.451, 4.745, 10.54], [-4.855, 5.578, 10.54], [-7.258, 6.41, 10.54], [-7.162, -1.415, 10.54], [-10.43, 4.912, 10.54], [-4.086, 7.909, 10.54], [-3.99, 0.083, 10.54], [-6.393, 0.916, 10.54], [-0.817, 1.582, 10.54], [-3.22, 2.414, 10.54], [-4.807, 1.665, 8.73], [-7.21, 2.498, 8.73], [-7.979, 0.166, 8.73], [-1.634, 3.164, 8.73], [-4.037, 3.996, 8.73], [-6.441, 4.829, 8.73], [-8.844, 5.661, 8.73], [-9.613, 3.33, 8.73], [-3.268, 6.327, 8.73], [-5.672, 7.16, 8.73], [-5.576, -0.666, 8.73], [0.0, 0.0, 8.73], [-2.403, 0.832, 8.73], [-3.99, 0.083, 6.976], [-6.393, 0.916, 6.976], [-7.162, -1.415, 6.976], [-0.817, 1.582, 6.976], [-3.22, 2.414, 6.976], [-5.624, 3.247, 6.976], [-8.027, 4.079, 6.976], [-8.796, 1.748, 6.976], [-2.451, 4.745, 6.976], [-4.855, 5.578, 6.976], [-7.258, 6.41, 6.976], [-10.43, 4.912, 6.976], [-4.086, 7.909, 6.976]]}}], "notes_on_the_results": {"notes": ["in the first cell, a second start, pressed to 2.2 Å from the contact, found no lower minimum close to it", "in the second cell, a second start, pressed to 2.2 Å from the contact, found no lower minimum close to it"]}, "run_times": ["starting structure from the learned potential PET-MAD, 2 runs (95 to 108 atoms): 67 to 83 s each on 16 vCPUs (AMD EPYC).", "r²SCAN+rVV10 relaxation in our DFT code, 2 runs (95 atoms): 339 to 968 s each on 16 vCPUs (AMD EPYC).", "r²SCAN+rVV10 single point in our DFT code, 2 runs (95 to 108 atoms): 112 to 154 s each on 60 vCPUs (AMD EPYC).", "r²SCAN+rVV10 single points on the whole and its two parts in our DFT code (95 atoms): 144 s on 16 vCPUs (AMD EPYC).", "r²SCAN+rVV10 relaxation in our DFT code, 2 runs (108 atoms): 171 to 521 s each on 60 vCPUs (AMD EPYC).", "r²SCAN+rVV10 single points on the whole and its two parts in our DFT code (108 atoms): 82 s on 60 vCPUs (AMD EPYC)."]}